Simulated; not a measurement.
{"formula": "Te3Br", "space_group": "P-1", "property": "relaxed structure and formation energy", "method": {"name": "r²SCAN+rVV10", "program": "dft"}, "notes": ["A learned potential took the relaxation's first steps, and DFT finished it. No distortion of lower symmetry was looked for, except any that an order of spins or orbitals brings, so the crystal may be unstable against one.", "The values with spin–orbit coupling rest on a further run, with no atom moved. All the others leave it out.", "The hull is built from a list of measured and predicted phases of these elements, in the same method. Most of those were relaxed by a learned potential and then loosely by DFT, which in a few left the potential's cell as it was.", "A label such as Te1 counts that element's sites, in the structure's order.", "Our list of phases has no other structure of this formula, so none was compared.", "Without spin–orbit coupling, a narrow gap in r²SCAN+rVV10 of a compound of Sb, Te, Hg or Tl can be too wide as well as too narrow."], "structure": {"cell": {"a": 6.759, "b": 6.854, "c": 6.875, "alpha": 105.78, "beta": 93.8, "gamma": 103.71}, "sites": [["Te", "2i", 0.0315, 0.161, 0.4031], ["Te", "2i", 0.3255, 0.6946, 0.425], ["Te", "2i", 0.3194, 0.4764, 0.7193], ["Br", "2i", 0.3286, 0.1696, 0.9568]], "relaxed_in": "r²SCAN+rVV10", "before_relaxation": {"source": "a calculated one from the Alexandria database", "space_group": "P-1", "cell": {"a": 6.854, "b": 6.866, "c": 7.574, "alpha": 108, "beta": 94.82, "gamma": 103.87}, "sites": [["Te", "2i", 0.0374, 0.165, 0.4124], ["Te", "2i", 0.3125, 0.6798, 0.4321], ["Te", "2i", 0.3347, 0.4804, 0.7139], ["Br", "2i", 0.3179, 0.184, 0.9262]]}}, "values": {"formation_energy_eV_per_atom": -0.094, "energy_above_hull_meV_per_atom": 43, "cohesive_energy_eV_per_atom": 2.34, "band_gap_eV": 0.84, "gap_is_direct": false, "least_direct_gap_eV": 0.94, "density_g_per_cm3": 5.21, "volume_Å3_per_atom": 36.85, "magnetic_order": "none", "formation_energy_with_spin_orbit_eV_per_atom": -0.091, "band_gap_with_spin_orbit_eV": 0.79, "least_direct_gap_with_spin_orbit_eV": 0.86, "dimensions_of_bonding": 3, "is_polar": false, "nearest_neighbours_Å": {"Te–Te": 2.82, "Te–Br": 3.0}, "neighbours": {"Te1": "3 Te (2 at 2.84 and 1 at 3.01 Å) and 1 Br at 3.27 Å", "Te2": "3 Te (1 at 2.82, 1 at 3.01 and 1 at 3.02 Å)", "Te3": "3 Te (1 at 2.82, 1 at 2.84 and 1 at 3.02 Å) and 2 Br at 3.00 and 3.18 Å", "Br": "3 Te (1 at 3.00, 1 at 3.18 and 1 at 3.27 Å)"}, "lowest_mixture_of_other_formulas": [{"formula": "Te2Br", "space_group": "Pnma", "share_of_atoms": 0.75, "formation_energy_eV_per_atom": -0.183, "structure_is_from": "the Materials Project"}, {"formula": "Te", "share_of_atoms": 0.25}], "energy_above_that_mixture_meV_per_atom": 43}, "notes_on_the_results": {"notes": ["The formation energy is relative to trigonal Te and solid Br₂.", "No moments survive from a start with parallel spins.", "The band gap is indirect, from a point near k = (0.19, 0.31, 0.18) to the zone-boundary point k = (0.5, 0, 0). The least direct gap lies at the zone-boundary point k = (0.5, 0, 0). Here k is in the reciprocal axes of the conventional cell."], "on_the_method": {"known_error": "On compounds with a large volume per atom in our tests, it missed measured formation enthalpies by 0.06 eV per atom and volumes by 1.7% on average. Its competing phases and elements may have used any of our builds. Put on one zero, their energies agreed within 0.13 meV per atom in nine of ten, but about one magnetic run in fifty ended in another state."}}, "run_times": {"relaxation_and_ground_state": ["The learned potential PET-MAD, first guess at the structure, which DFT may not use (8 atoms): 12 s on 4 vCPUs (AMD EPYC).", "r²SCAN+rVV10 single point, 2 runs (8 atoms): 18 s (48 k-points) and 43 s (36 k-points, spin-polarised) on 4 vCPUs (Intel Xeon).", "r²SCAN+rVV10 relaxation, 4 runs (8 atoms): from 14 s (36 k-points, 10 steps) to 65 s (144 k-points, 11 steps) on 16 vCPUs, summing to 2.2 min.", "r²SCAN+rVV10 single point with band energies, 3 runs (8 atoms, 96 k-points): from 13 s (bands at 251 k-points) to 14 s (bands at 15 k-points) on 16 vCPUs, summing to 40 s.", "r²SCAN+rVV10+SOC single point with band energies (8 atoms, 48 k-points, bands at 13 k-points): 6 s on 16 vCPUs (AMD EPYC).", "Together these used 53 vCPU-minutes."]}}